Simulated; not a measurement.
{"formula": "Ag3MnF7", "space_group": "Cm", "property": "band gap and magnetic moments under pressure", "method": {"name": "r²SCAN+U (U = 1.7 eV on Mn), from cells of slightly less and more volume with the shape and atoms relaxed, at 0 K", "program": "dft", "known_error": "In our tests of r²SCAN on nine mostly stiff crystals without moments, the gap's dE/d ln V was on average 1.0 eV from the measured one and its dE/dP 7 meV per GPa, though a soft crystal's error per GPa can be many times that, and those tests say nothing of a magnet's slopes."}, "notes": ["The remaining notes are on the crystal's structure and ground state.", "In our tests on five chlorides and bromides, the gap in r²SCAN with a U was up to 1.5 eV too narrow. We have tested no fluoride, whose gap may be several eV too narrow.", "r²SCAN+U can choose the wrong magnetic order, or give one to a crystal that really has none."], "caution": "Some of these results are doubtful; see the notes after them.", "values": {"gap_slope_with_pressure_meV_per_GPa": 4.8, "gap_slope_with_log_volume_eV": -0.26, "least_direct_gap_slope_with_log_volume_eV": 0.41, "log_moment_slope_with_log_volume": 0.01, "hydrostatic_bulk_modulus_GPa": 55.1}, "structure": {"cell": {"a": 8.145, "b": 7.432, "c": 6.076, "beta": 124.07}, "sites": [["Ag", "2a", 0, 0, 0], ["Ag", "4b", 0.0146, 0.2606, 0.5366], ["Mn", "2a", 0.5088, 0, 0.0379], ["F", "2a", 0.3348, 0, 0.1922], ["F", "2a", 0.6451, 0, 0.8061], ["F", "2a", 0.9819, 0, 0.3815], ["F", "4b", 0.1594, 0.3186, 0.2767], ["F", "4b", 0.3575, 0.1841, 0.7971]], "relaxed_in": "r²SCAN+U (U = 1.7 eV on Mn)", "starting_structure": "a calculated one from the Alexandria database"}, "ground_state": {"method": "r²SCAN+U", "program": "dft", "energy_above_hull_meV_per_atom": 55, "band_gap_eV": 0.18, "magnetic_order": "antiferromagnetic"}, "notes_on_the_results": {"notes": ["With 1% less and more volume (steps of 0.01 in ln V), and the shape and atoms relaxed, in the same magnetic order, the pressure changes by +0.56 and −0.54 GPa, which is a bulk modulus of 55.1 GPa. Each 1% of volume changes a by 0.30%, b by 0.18% and c by 0.64%, and the angles too.", "The r²SCAN+U gap changes by +2 meV when squeezed and by −3 meV when stretched, so dE/d ln V is −0.26 eV and dE/dP is 4.8 meV per GPa.", "The least direct gap changes by −5 meV when squeezed and by +4 meV when stretched, so its dE/d ln V is 0.41 eV and its dE/dP is −7.4 meV per GPa.", "The integral of the spin density's size, which is 0.46 μB per atom, changes by −0.01% when squeezed and by +0.01% when stretched, so d ln m/d ln V is 0.01.", "A slope of under 1 eV in the volume is within the method's error, so even its sign is unsure.", "The remaining notes are on the crystal's structure and ground state.", "Another structure of this formula, one from Alexandria in space group Cm too but with its atoms arranged differently, lies 32 meV per atom below the crystal."]}, "run_times": {"this_property": ["r²SCAN+U relaxation in a fixed cell, 9 runs (22 atoms, 126 k-points, spin-polarised): from 38 s (1 step) to 96 s (7 steps) on 16 vCPUs (AMD EPYC), summing to 10 min.", "r²SCAN+U single point with band energies, 3 runs (22 atoms, 126 k-points, spin-polarised): from 96 s (bands at 149 k-points) to 1.7 min (bands at 152 k-points) on 16 vCPUs (AMD EPYC), summing to 5.0 min.", "Together these used 4.0 vCPU-hours."]}}